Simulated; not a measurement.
{"formula": "C16H14CuO6", "space_group": "P2_1/c", "property": "orbital make-up of the electronic states", "method": {"name": "r²SCAN+rVV10, with Löwdin's projections of the states", "program": "our DFT code", "known_error": "In our tests on 61 crystals, our DFT code and VASP agreed within 0.05 eV on a centre and 1 point on a share nine times in ten, but another choice of orbitals often changes a share by 10 to 60% of itself, and typically moves a centre by 0.1 eV, or by 0.3 for an early metal's d and 0.7 for a metal's p."}, "notes": ["Our DFT code projects the states on free atoms' orbitals, made orthogonal by Löwdin's method, and our own script averages over energy, so counts and shares are approximate.", "A shell's centre is the mean energy of the middle 80% of its filled states, over all its element's atoms, and its marks are the means around their 10% and 90% points. Its count includes its share of the bonds, so a formally empty shell has one too.", "What a shell has below the lowest energy that is counted, as in the 2s bands of N, O and F, is left out, so its count can be short.", "Energies are from the valence-band top, and states are counted down to −12 eV. A shell may have gaps between its marks, so its centre is a mean and needn't be a level. Weight in a distant band can pull a mark far out, and the centre too.", "The shares of the highest filled and the lowest empty state are means over any states that are degenerate with them. Those within 0.3 eV can differ, since a flatter band nearby can outweigh that state.", "The rest of the states lies in shells that aren't named, such as most elements' outer s, or in no orbital, as between the atoms. Most metals' empty p shells aren't projected on, so their neighbours' counts and shares take in part of that weight.", "The remaining notes are on the crystal's structure and ground state.", "r²SCAN binds monovalent Cu in oxides too weakly against divalent Cu and the metal, by about 0.1 eV for each Cu atom in our test against measurement. So it makes Cu₂O unstable against CuO and Cu, though the real one is stable.", "Without a U, the gap in r²SCAN+rVV10 of a compound with moments on an open d shell can be several times too narrow.", "r²SCAN+rVV10 can choose the wrong magnetic order, or give one to a crystal that really has none."], "caution": "The crystal's structure or ground state is in some doubt; see the notes after the results.", "structure": {"cell": {"a": 15.272, "b": 4.831, "c": 9.306, "beta": 101.71}, "sites": [["Cu", "2a", 0, 0, 0], ["H", "4e", 0.0761, 0.0754, 0.6262], ["H", "4e", 0.1283, 0.2615, 0.3386], ["H", "4e", 0.2194, 0.7479, 0.5976], ["H", "4e", 0.2751, 0.1242, 0.9322], ["H", "4e", 0.3804, 0.6721, 0.1196], ["H", "4e", 0.4375, 0.2046, 0.9554], ["H", "4e", 0.4906, 0.5593, 0.799], ["C", "4e", 0.0916, 0.6515, 0.7732], ["C", "4e", 0.1385, 0.119, 0.2527], ["C", "4e", 0.237, 0.0692, 0.2642], ["C", "4e", 0.267, 0.63, 0.6767], ["C", "4e", 0.2987, 0.2212, 0.3645], ["C", "4e", 0.358, 0.6739, 0.689], ["C", "4e", 0.3899, 0.1753, 0.3773], ["C", "4e", 0.4196, 0.5224, 0.7895], ["O", "4e", 0.0375, 0.7472, 0.1598], ["O", "4e", 0.0983, 0.2369, 0.1109], ["O", "4e", 0.1085, 0.7313, 0.393]], "relaxed_in": "r²SCAN+rVV10", "starting_structure": "a measured one from the Crystallography Open Database"}, "values": {"filled_shells": {"Cu 3d": {"electrons_per_atom": 9.2, "centre_eV": -2.12, "lower_mark_eV": -4.7, "upper_mark_eV": -0.6}, "H 1s": {"electrons_per_atom": 0.6, "centre_eV": -5.75, "lower_mark_eV": -9.6, "upper_mark_eV": -2.9}, "C 2p": {"electrons_per_atom": 2.7, "centre_eV": -4.76, "lower_mark_eV": -9.2, "upper_mark_eV": -1.0}, "O 2p": {"electrons_per_atom": 4.7, "centre_eV": -4.5, "lower_mark_eV": -8.5, "upper_mark_eV": -1.3}}, "shares_within_0.3_eV_of_the_valence_band_top_percent": {"Cu 3d": 59, "O 2p": 32, "C 2p": 4, "the rest": 4}, "shares_within_0.3_eV_of_the_conduction_band_bottom_percent": {"Cu 3d": 65, "O 2p": 26, "C 2p": 4, "the rest": 5}, "shares_of_the_highest_filled_state_percent": {"Cu 3d": 56, "O 2p": 33, "C 2p": 6, "H 1s": 1, "the rest": 4}, "shares_of_the_lowest_empty_state_percent": {"Cu 3d": 66, "O 2p": 26, "C 2p": 3, "the rest": 5}, "other_spins_edge_below_the_valence_band_top_eV": 0.32, "other_spins_edge_above_the_conduction_band_bottom_eV": 2.32, "top_and_bottom_have_opposite_spins": false}, "ground_state": {"method": "r²SCAN+rVV10", "program": "our DFT code", "energy_above_hull_meV_per_atom": 205, "magnetic_order": "ferromagnetic", "kind_of_order_is_decided_in_this_method": false}, "notes_on_the_results": {"notes": ["The remaining notes are on the crystal's structure and ground state.", "The magnetic order is undecided, since the lowest states are too close to rank with confidence."]}, "run_times": {"this_property": ["Our DFT code, r²SCAN+rVV10 single point with density of states (74 atoms, 45 k-points, 288-point k-mesh for the density of states, spin-polarised): 4.9 min on 16 vCPUs (AMD EPYC)."]}}